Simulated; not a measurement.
{"formula": "Ga3Sn", "space_group": "Cmcm", "property": "relaxed structure and formation energy", "method": {"name": "r²SCAN", "program": "dft", "known_error": "On alloys and other crystals with few anions or none in our tests, it missed measured formation enthalpies by 0.05 eV per atom and volumes by 1.5% on average. Its competing phases and elements may have used any of our builds. Put on one zero, their energies agreed within 0.13 meV per atom in nine of ten, but about one magnetic run in fifty ended in another state."}, "notes": ["A learned potential took the relaxation's first steps, and DFT finished it. No distortion of lower symmetry was looked for, except any that an order of spins or orbitals brings, so the crystal may be unstable against one.", "The values with spin–orbit coupling rest on a further run, with no atom moved. All the others leave it out.", "The hull is built from a list of measured and predicted phases of these elements, in the same method. Most of those were relaxed by a learned potential and then loosely by DFT, which in a few left the potential's cell as it was.", "The states at the Fermi level are averaged over about 0.1 eV.", "A label such as Ga1 counts that element's sites, in the structure's order.", "The formation energy is relative to α-Ga and grey Sn.", "r²SCAN puts grey tin, the reference for Sn, about 0.1 eV per atom too far below white tin, the metal (against the real difference in Mehl et al., arXiv:2010.07168). So a metal's formation energy can be about 0.1 eV too high for each Sn atom, as our fit to measured intermetallics also finds, with a wide scatter. That changes its energy above the hull only where elemental Sn is a competing phase."], "values": {"formation_energy_eV_per_atom": 0.153, "energy_above_hull_meV_per_atom": 153, "cohesive_energy_eV_per_atom": 2.79, "band_gap_eV": 0.0, "states_at_fermi_level_per_eV_per_atom": 0.42, "unenhanced_sommerfeld_coefficient_mJ_per_K2_per_mol_of_atoms": 0.99, "density_g_per_cm3": 6.63, "volume_Å3_per_atom": 20.51, "magnetic_order": "none", "formation_energy_with_spin_orbit_eV_per_atom": 0.155, "band_gap_with_spin_orbit_eV": 0.0, "states_at_fermi_level_with_spin_orbit_per_eV_per_atom": 0.42, "dimensions_of_bonding": 3, "is_polar": false, "nearest_neighbours_Å": {"Ga–Ga": 2.67, "Ga–Sn": 2.96}, "neighbours": {"Ga1": "6 Ga (2 at 2.80 and 4 at 2.97 Å) and 3 Sn at 2.96 Å", "Ga2": "6 Ga at 2.67 to 3.10 Å and 3 Sn (2 at 3.04 and 1 at 3.13 Å)", "Sn": "9 Ga (3 at 2.96, 4 at 3.04 and 2 at 3.13 Å)"}, "shortest_distances_of_other_pairs_Å": {"Sn–Sn": 3.83}, "lowest_mixture_of_other_formulas": [{"formula": "Ga", "share_of_atoms": 0.75}, {"formula": "Sn", "share_of_atoms": 0.25}], "energy_above_that_mixture_meV_per_atom": 153}, "structure": {"cell": {"a": 5.224, "b": 10.77, "c": 5.834}, "sites": [["Ga", "4c", 0, 0.1595, 0.25], ["Ga", "8f", 0, 0.3765, 0.5158], ["Sn", "4c", 0, 0.8848, 0.25]], "relaxed_in": "r²SCAN", "before_relaxation": {"source": "a calculated one from the Alexandria database", "space_group": "Cmcm", "cell": {"a": 4.972, "b": 10.651, "c": 6.391}, "sites": [["Ga", "4c", 0, 0.179, 0.25], ["Ga", "8f", 0, 0.3756, 0.5338], ["Sn", "4c", 0, 0.8987, 0.25]]}}, "notes_on_the_results": {"notes": ["Another structure of this formula, one from the Materials Project in space group I4/mmm, lies 46 meV per atom above the crystal.", "No moments survive from a start with parallel spins."]}, "run_times": {"relaxation_and_ground_state": ["The learned potential PET-MAD, first guess at the structure, which DFT may not use (8 atoms): 9 s on 4 vCPUs (Intel Xeon).", "r²SCAN single point, 4 runs (8 atoms): from 7 s (72 k-points, spin-polarised) to 20 s (560 k-points) on 4 vCPUs (AMD EPYC), summing to 50 s.", "r²SCAN relaxation, 2 runs (8 atoms): 11 s (560 k-points, 4 steps) and 12 s (240 k-points, 7 steps) on 16 vCPUs (AMD EPYC).", "r²SCAN single point with band energies (8 atoms, 300 k-points, bands at 235 k-points): 9 s on 16 vCPUs (AMD EPYC).", "r²SCAN single point with density of states (8 atoms, 135 k-points, 1,080-point k-mesh for the density of states): 7 s on 16 vCPUs (AMD EPYC).", "r²SCAN+SOC single point with density of states (8 atoms, 135 k-points, 1,080-point k-mesh for the density of states): 24 s on 16 vCPUs (AMD EPYC).", "Together these used 21 vCPU-minutes."]}}